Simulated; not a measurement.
{"formula": "ZrTi2As", "space_group": "Cmcm", "property": "electric field gradients and quadrupole couplings", "method": {"name": "r²SCAN", "program": "dft", "known_error": "In our tests on 74 crystals, 83 quadrupole couplings of various elements lay typically 10% from the measured ones, and within 25% four times in five, though small ones can be far off."}, "notes": ["The gradients are for atoms at rest. Vzz is the tensor's principal value of largest size. A coupling is the size of eQVzz/h, for the isotope's tabulated quadrupole moment Q (Stone, IAEA, INDC(NDS)-0833, 2021)."], "caution": "Some of these results are doubtful; see the notes after them.", "values": {"sites": {"Zr": {"Vzz_1e21_V_per_m2": -5.57, "asymmetry": 0.64, "isotope": "91Zr", "quadrupole_coupling_size_MHz": 23.7, "highest_NQR_line_MHz": 6.66}, "Ti": {"Vzz_1e21_V_per_m2": -1.96, "asymmetry": 0.82, "isotope": "49Ti", "quadrupole_coupling_size_MHz": 11.7, "highest_NQR_line_MHz": 2.32}, "As": {"Vzz_1e21_V_per_m2": -1.73, "asymmetry": 0.55, "Vzz_axis": "along a", "isotope": "75As", "quadrupole_coupling_size_MHz": 13.0, "highest_NQR_line_MHz": 6.83}}}, "structure": {"cell": {"a": 3.573, "b": 10.046, "c": 7.946}, "sites": [["Zr", "4c", 0, 0.0549, 0.25], ["Ti", "8f", 0, 0.3614, 0.0413], ["As", "4c", 0, 0.7701, 0.25]], "relaxed_in": "r²SCAN", "starting_structure": "a calculated one from the Alexandria database"}, "ground_state": {"method": "r²SCAN", "program": "dft", "energy_above_hull_meV_per_atom": 21, "magnetic_order": "none"}, "notes_on_the_results": {"notes": ["By Löwdin's projections, As's p orbital along the axis of Vzz holds 1.32 electrons, and the two across it 1.33 each on average. These counts move charge from anions to cations, so they compare only between sites with like neighbours, and to about 0.03 electron. In our tests an imbalance of under 0.2 electron followed the gradient poorly.", "At Zr and Ti, a coarser mesh of k-points may change the gradient by up to a quarter, or by 0.04 × 10²¹ V/m² where it is small.", "Where the asymmetry is near 1, Vzz's sign and axis say little."]}, "run_times": {"this_property": ["r²SCAN single point with electric field gradients, 2 runs (8 atoms): 15 s (1,280 k-points) and 23 s (2,688 k-points) on 16 vCPUs (AMD EPYC).", "r²SCAN single point (8 atoms, 600 k-points): 33 s on 4 vCPUs (AMD EPYC).", "Together these used 12 vCPU-minutes."]}}